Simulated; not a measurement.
{"formula": "Tl5GaCl8", "space_group": "F-43m", "property": "electric field gradients and quadrupole couplings", "method": {"name": "r²SCAN+rVV10", "program": "dft", "known_error": "In our tests on 74 crystals, 83 quadrupole couplings of various elements lay typically 10% from the measured ones, and within 25% four times in five, though small ones can be far off."}, "notes": ["The gradients are for atoms at rest. Vzz is the tensor's principal value of largest size. A coupling is the size of eQVzz/h, for the isotope's tabulated quadrupole moment Q (Stone, IAEA, INDC(NDS)-0833, 2021). A site's number counts its element's sites in the structure's order.", "Spin–orbit coupling is left out, which can move the gradients at and beside Tl. In our tests it moved some heavy elements' by next to nothing, and Bi's in Bi₂Se₃ by over half.", "The remaining notes are on the crystal's structure and ground state.", "Without spin–orbit coupling, the gap in r²SCAN+rVV10 of a halide of Tl or Pb is typically about 10% too narrow.", "With spin–orbit coupling a gap in r²SCAN+rVV10 is usually too narrow, so it needn't be nearer the real one than the gap without."], "values": {"sites": {"Tl1": {"Vzz_1e21_V_per_m2": 0.0}, "Tl2": {"Vzz_1e21_V_per_m2": -9.52, "asymmetry": 0.0}, "Ga": {"Vzz_1e21_V_per_m2": 0.0}, "Cl1": {"Vzz_1e21_V_per_m2": 17.1, "asymmetry": 0.0, "Vzz_axis": "along ⟨111⟩ (towards a neighbouring Ga)", "isotope": "35Cl", "quadrupole_coupling_size_MHz": 33.8, "highest_NQR_line_MHz": 16.9}, "Cl2": {"Vzz_1e21_V_per_m2": 0.173, "asymmetry": 0.0, "Vzz_axis": "along ⟨111⟩ (towards a neighbouring Tl)", "isotope": "35Cl", "quadrupole_coupling_size_MHz": 0.343, "highest_NQR_line_MHz": 0.171}}}, "structure": {"cell": {"a": 12.463}, "sites": [["Tl", "4a", 0, 0, 0], ["Tl", "16e", 0.6226, 0.6226, 0.6226], ["Ga", "4c", 0.25, 0.25, 0.25], ["Cl", "16e", 0.3511, 0.3511, 0.3511], ["Cl", "16e", 0.8593, 0.8593, 0.8593]], "relaxed_in": "r²SCAN+rVV10", "starting_structure": "a calculated one from the Alexandria database"}, "ground_state": {"method": "r²SCAN+rVV10", "program": "dft", "energy_above_hull_meV_per_atom": 70, "magnetic_order": "none"}, "notes_on_the_results": {"notes": ["By Löwdin's projections, Cl1's p orbital along the axis of Vzz holds 1.60 electrons, and the two across it 1.89 each on average; Cl2's p orbital along the axis of Vzz holds 1.80 electrons, and the two across it 1.82 each on average. These counts move charge from anions to cations, so they compare only between sites with like neighbours, and to about 0.03 electron. In our tests such counts followed large changes of a gradient, but not always those of about 10%.", "We haven't compared a gradient at Tl2 with measurement, so the known error doesn't cover it."]}, "run_times": {"this_property": ["r²SCAN+rVV10 single point with electric field gradients (14 atoms, 5×5×5 k-mesh): 47 s on 4 vCPUs (Intel Xeon).", "r²SCAN+rVV10 single point (14 atoms, 5×5×5 k-mesh): 58 s on 4 vCPUs (Intel Xeon).", "Together these used 7.0 vCPU-minutes."]}}